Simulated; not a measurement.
{"formula": "CsHgScBr6", "space_group": "P312", "property": "band gap", "method": {"name": "HSE06, without phonons or spin–orbit coupling, but for the values that name the coupling", "program": "dft", "known_error": "In our tests on 150 semiconductors to which it gave 1 to 4 eV, HSE06 missed the measured gap by 0.3 eV on average, and was up to about 1 eV too narrow in ionic ones."}, "notes": ["The change that spin–orbit coupling makes to the gap is from HSE06 made self-consistent with it.", "In our tests on 16 gaps under 4 eV, HSE06 with the coupling was 0.2 eV narrower than measured on average, and it can be 1 eV narrower in an ionic crystal.", "Coordinates of k are in the reciprocal axes of the conventional cell."], "values": {"band_gap_eV": 3.27, "gap_type": "direct", "valence_top_at": "Γ", "conduction_bottom_at": "Γ", "least_direct_gap_eV": 3.27, "band_gap_with_spin_orbit_eV": 3.18, "least_direct_gap_with_spin_orbit_eV": 3.18}, "structure": {"cell": {"a": 7.048, "c": 8.013}, "sites": [["Cs", "1a", 0, 0, 0], ["Hg", "1d", "1/3", "2/3", 0.5], ["Sc", "1f", "2/3", "1/3", 0.5], ["Br", "6l", 0.377, 0.0168, 0.304]], "relaxed_in": "r²SCAN+rVV10", "starting_structure": "a calculated one from the Alexandria database"}, "ground_state": {"method": "r²SCAN+rVV10", "program": "dft", "energy_above_hull_meV_per_atom": 71, "band_gap_eV": 2.52, "band_gap_with_spin_orbit_eV": 2.43, "magnetic_order": "none"}, "notes_on_the_results": {"notes": ["The valence bands are as high at a point near k = (0, 0, 0.13), to within 0.01 eV."]}, "run_times": {"this_property": ["HSE06 single point with band energies, 2 runs (9 atoms): 8 s (12 k-points, bands at 1 k-point) and 50 s (48 k-points, bands at 6 k-points) on 16 vCPUs (Intel Xeon).", "HSE06+SOC single point with band energies (9 atoms, 12 k-points, bands at 1 k-point): 35 s on 16 vCPUs (Intel Xeon).", "Together these used 25 vCPU-minutes."]}}